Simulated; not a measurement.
{"formula": "Ca3Au2Si3", "space_group": "Cmcm", "property": "orbital make-up of the electronic states", "method": {"name": "r²SCAN, with Löwdin's projections of the states", "program": "our DFT code", "known_error": "In our tests on 61 crystals, our DFT code and VASP agreed within 0.05 eV on a centre and 1 point on a share nine times in ten, but another choice of orbitals often changes a share by 10 to 60% of itself, and typically moves a centre by 0.1 eV, or by 0.3 for an early metal's d and 0.7 for a metal's p."}, "notes": ["Our DFT code projects the states on free atoms' orbitals, made orthogonal by Löwdin's method, and our own script averages over energy, so counts and shares are approximate.", "A shell's centre is the mean energy of the middle 80% of its filled states, over all its element's atoms, and its marks are the means around their 10% and 90% points. Its count includes its share of the bonds, so a formally empty shell has one too.", "Energies are from the Fermi level, and states are counted down to −12 eV, or −17 for Si 3p. A shell may have gaps between its marks, so its centre is a mean and needn't be a level. Weight in a distant band can pull a mark far out, and the centre too.", "Densities of states are of both spins, and are converged to about 5%, except beside narrow peaks and in dips. Those at the Fermi level are averaged over about 0.1 eV, so beside a steep edge they take in its tail.", "The rest of the states lies in shells that aren't named, such as most elements' outer s, or in no orbital, as between the atoms. Most metals' empty p shells aren't projected on, so their neighbours' counts and shares take in part of that weight.", "The empty d shell of Ca is projected on for the shares, and not for the counts.", "The d shell of Ca is wide enough to take in part of the neighbours' states, so its weight at the Fermi level can be too high.", "These states are calculated without spin–orbit coupling, which would split Au 5d."], "structure": {"cell": {"a": 4.297, "b": 10.865, "c": 15.178}, "sites": [["Ca", "4c", 0, 0.0838, 0.25], ["Ca", "8f", 0, 0.365, 0.1014], ["Au", "8f", 0, 0.346, 0.6138], ["Si", "4c", 0, 0.7922, 0.25], ["Si", "8f", 0, 0.0814, 0.0482]], "relaxed_in": "r²SCAN", "starting_structure": "a calculated one from the Alexandria database"}, "values": {"filled_shells": {"Au 5d": {"electrons_per_atom": 9.7, "centre_eV": -5.25, "lower_mark_eV": -6.3, "upper_mark_eV": -4.0}, "Si 3p": {"electrons_per_atom": 3.6, "centre_eV": -2.47, "lower_mark_eV": -6.1, "upper_mark_eV": -0.5}}, "states_at_the_fermi_level_per_eV_per_atom": 0.34, "mean_states_per_eV_per_atom_in_ranges_from_the_fermi_level": {"−1.5 to 0 eV": 0.52, "−0.3 to 0 eV": 0.38, "0 to 0.3 eV": 0.31, "0 to 1.5 eV": 0.32}, "shares_at_the_fermi_level_percent": {"Si 3p": 50, "Ca 3d": 30, "Au 5d": 7, "the rest": 13}, "states_at_the_fermi_level_per_eV_per_atom_of_its_element": {"Ca 3d": 0.27, "Au 5d": 0.091, "Si 3p": 0.46}}, "ground_state": {"method": "r²SCAN", "program": "our DFT code", "energy_above_hull_meV_per_atom": 39, "magnetic_order": "none"}, "notes_on_the_results": {"notes": ["Within 1.5 eV of the Fermi level the density of states, per eV and atom and averaged over about 0.1 eV, is highest (0.68) at −0.80 eV. It stays above half of that from −2.23 to +0.03 eV, which reaches beyond those 1.5 eV. Within 1.5 eV of the Fermi level it is lowest (0.20) at +0.65 eV."]}, "run_times": {"this_property": ["Our DFT code, r²SCAN single point with density of states, 2 runs (16 atoms, 243 k-points, 1,445-point k-mesh for the density of states): 52 to 53 s each on 16 vCPUs (AMD EPYC).", "Of these, the runs added for the analysis of the shells (methods run: r²SCAN) used 14 vCPU-minutes.", "Of these, the runs added for the analysis of the Fermi level (methods run: r²SCAN) used 14 vCPU-minutes.", "A calculation may also rest on runs that weren't added for it."]}}